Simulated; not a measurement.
{"formula": "NiScIO6", "space_group": "P-31c", "property": "orbital make-up of the electronic states", "method": {"name": "r²SCAN, with Löwdin's projections of the states", "program": "our DFT code", "known_error": "In our tests on 61 crystals, our DFT code and VASP agreed within 0.05 eV on a centre and 1 point on a share nine times in ten, but another choice of orbitals often changes a share by 10 to 60% of itself, and typically moves a centre by 0.1 eV, or by 0.3 for an early metal's d and 0.7 for a metal's p."}, "notes": ["Our DFT code projects the states on free atoms' orbitals, made orthogonal by Löwdin's method, and our own script averages over energy, so counts and shares are approximate.", "A shell's centre is the mean energy of the middle 80% of its filled states, over all its element's atoms, and its marks are the means around their 10% and 90% points. Its count includes its share of the bonds, so a formally empty shell has one too.", "What a shell has below the lowest energy that is counted, as in the 2s bands of N, O and F, is left out, so its count can be short.", "Energies are from the valence-band top, and states are counted down to −12 eV. A shell may have gaps between its marks, so its centre is a mean and needn't be a level. Weight in a distant band can pull a mark far out, and the centre too.", "The shares of the highest filled and the lowest empty state are means over any states that are degenerate with them. Those within 0.3 eV can differ, since a flatter band nearby can outweigh that state.", "The rest of the states lies in shells that aren't named, such as most elements' outer s, or in no orbital, as between the atoms. At the lowest empty state it is so large that the named shells are a poor description. Most metals' empty p shells aren't projected on, so their neighbours' counts and shares take in part of that weight.", "The d shell of Sc is wide enough to take in part of the neighbours' states, so its weight in the filled states can be too high.", "These states are calculated without spin–orbit coupling, which would split I 5p.", "The remaining notes are on the crystal's structure and ground state.", "r²SCAN can choose the wrong magnetic order, or give one to a crystal that really has none."], "caution": "The crystal's structure or ground state is in some doubt; see the notes after the results.", "values": {"filled_shells": {"Ni 3d": {"electrons_per_atom": 8.2, "centre_eV": -1.58, "lower_mark_eV": -4.0, "upper_mark_eV": -0.4}, "Sc 3d": {"electrons_per_atom": 1.1, "centre_eV": -3.24, "lower_mark_eV": -6.5, "upper_mark_eV": -1.1}, "I 5p": {"electrons_per_atom": 1.4, "centre_eV": -6.75, "lower_mark_eV": -7.1, "upper_mark_eV": -5.1}, "O 2p": {"electrons_per_atom": 5.0, "centre_eV": -2.91, "lower_mark_eV": -6.3, "upper_mark_eV": -0.8}}, "shares_within_0.3_eV_of_the_valence_band_top_percent": {"O 2p": 52, "Ni 3d": 46, "Sc 3d": 1, "the rest": 1}, "shares_within_0.3_eV_of_the_conduction_band_bottom_percent": {"Ni 3d": 53, "O 2p": 24, "Sc 3d": 4, "the rest": 18}, "shares_of_the_highest_filled_state_percent": {"O 2p": 57, "Ni 3d": 41, "the rest": 1}, "shares_of_the_lowest_empty_state_percent": {"O 2p": 39, "Sc 3d": 4, "the rest": 56}}, "structure": {"cell": {"a": 5.195, "c": 8.692}, "sites": [["Ni", "2b", 0, 0, 0], ["Sc", "2c", "1/3", "2/3", 0.25], ["I", "2d", "2/3", "1/3", 0.25], ["O", "12i", 0.0308, 0.3638, 0.6299]], "relaxed_in": "r²SCAN", "starting_structure": "a calculated one from the Alexandria database"}, "ground_state": {"method": "r²SCAN", "program": "our DFT code", "energy_above_hull_meV_per_atom": 96, "magnetic_order": "antiferromagnetic"}, "notes_on_the_results": {"notes": ["The remaining notes are on the crystal's structure and ground state.", "Without a U, the gap in r²SCAN of a compound with moments on an open d shell can be several times too narrow."]}, "run_times": {"this_property": ["Our DFT code, r²SCAN single point with density of states (18 atoms, 108 k-points, 1,183-point k-mesh for the density of states, spin-polarised): 92 s on 16 vCPUs (Intel Xeon)."]}}